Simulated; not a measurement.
{"formula": "Cr4Si2O7Cl2", "space_group": "Pc", "property": "Bader charges", "method": {"name": "r²SCAN+U (U = 1 eV on Cr), with Bader's analysis of the density", "program": "our DFT code", "known_error": "In our tests on over 100 crystals, our DFT code's and VASP's mean charges of an element differed by 0.01 e in the median, and by about 0.3 e at most, in perchlorates, where our DFT code's match a calculation with all the electrons."}, "notes": ["Sites are numbered by element in the order of the structure's list, and are given only where an element's atoms differ by 0.05 e or more.", "A Bader charge is not an oxidation state: in a salt it's usually smaller, and in an alloy it also counts how the atoms share the space.", "Our own script averages the atoms' charges, and gives any maximum of the density on a bond between two like atoms of a non-metal or metalloid to those atoms.", "The remaining notes are on the crystal's structure and ground state.", "In our tests on oxides, the gap in r²SCAN with a U missed measured ones by 0.5 eV on average, and was about as often too wide as too narrow.", "r²SCAN+U can choose the wrong magnetic order, or give one to a crystal that really has none."], "caution": "The crystal's structure or ground state is in some doubt; see the notes after the results.", "structure": {"cell": {"a": 6.451, "b": 12.751, "c": 10.4, "beta": 92.67}, "sites": [["Cr", "2a", 0, 0.0364, 0], ["Cr", "2a", 0.0044, 0.2833, 0.4761], ["Cr", "2a", 0.3013, 0.0984, 0.3016], ["Cr", "2a", 0.3829, 0.13, 0.8031], ["Cr", "2a", 0.3477, 0.3591, 0.2814], ["Cr", "2a", 0.4056, 0.3723, 0.7859], ["Cr", "2a", 0.7275, 0.2322, 0.9733], ["Cr", "2a", 0.7399, 0.4591, 0.5887], ["Si", "2a", 0.2346, 0.2589, 0.0458], ["Si", "2a", 0.2463, 0.4951, 0.5275], ["Si", "2a", 0.511, 0.0037, 0.5454], ["Si", "2a", 0.5121, 0.2423, 0.536], ["O", "2a", 0.0289, 0.1962, -0.0014], ["O", "2a", 0.0391, 0.4285, 0.5493], ["O", "2a", 0.2051, 0.3839, 0.0787], ["O", "2a", 0.3063, 0.0246, 0.9457], ["O", "2a", 0.3123, 0.2759, 0.4422], ["O", "2a", 0.3193, 0.4966, 0.3801], ["O", "2a", 0.3313, 0.2185, 0.1835], ["O", "2a", 0.4059, 0.2539, 0.9331], ["O", "2a", 0.4555, -0.0044, 0.1945], ["O", "2a", 0.4344, 0.4546, 0.6244], ["O", "2a", 0.4536, 0.2425, 0.6848], ["O", "2a", 0.5621, 0.1214, 0.4957], ["O", "2a", 0.6975, 0.0751, 0.0134], ["O", "2a", 0.7089, 0.3148, 0.5084], ["Cl", "2a", 0.0081, 0.1118, 0.6647], ["Cl", "2a", 0.7386, 0.3669, 0.1847], ["Cl", "2a", 0.8107, 0.3864, 0.8536], ["Cl", "2a", 0.94, 0.1294, 0.3405]], "relaxed_in": "r²SCAN+U (U = 1 eV on Cr)", "starting_structure": "a calculated one from the Materials Project"}, "values": {"mean_charges_e": {"Cr": 1.47, "Si": 3.33, "O": -1.57, "Cl": -0.76}, "charges_of_unlike_sites_e": {"O1": -1.55, "O2": -1.55, "O3": -1.68, "O4": -1.56, "O5": -1.56, "O6": -1.56, "O7": -1.54, "O8": -1.56, "O9": -1.55, "O10": -1.55, "O11": -1.54, "O12": -1.7, "O13": -1.56, "O14": -1.54, "Cl1": -0.79, "Cl2": -0.76, "Cl3": -0.76, "Cl4": -0.73}, "mean_basin_volumes_Å3": {"Cr": 12.4, "Si": 2.8, "O": 14.5, "Cl": 28.6}}, "ground_state": {"method": "r²SCAN+U", "program": "our DFT code", "energy_above_hull_meV_per_atom": 53, "magnetic_order": "ferrimagnetic"}, "notes_on_the_results": {"notes": ["The remaining notes are on the crystal's structure and ground state.", "The lowest calculated mixture of competing phases rests on the fitted energy of Cr, with which that metal's compounds are usually off by 0.1 eV for each of its atoms, and seldom by over 0.3. Alloys and other metal-rich compounds of Cr are left out in r²SCAN+U, and one of them might lower the mixture."]}, "run_times": {"this_property": ["Our DFT code, r²SCAN+U single point with Bader charges (60 atoms, 48 k-points, spin-polarised): 7.6 min on 16 vCPUs (Intel Xeon)."]}}